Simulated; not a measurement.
{"step": "SiClN(C(CH3)(NCH(CH3)2))(CH(CH3)2)* → iPr-amd* + SiCl*", "abbreviations": {"iPr-amd": "N,N'-diisopropylacetamidinate, C8H17N2"}, "face": "CoSi(100)", "about": "Part of a network of reactions for the thermal atomic layer deposition of CoSi on itself. The slab was cut from the crystal at rev-vdW-DF2's lattice (a = 4.419 Å), and is 7.5 Å thick, with its lowest 50% of atoms held and Co and Si outermost. In rev-vdW-DF2 it had the lowest surface energy, by only 1 to 3%, of 29 endings of 6 low-index faces that aren't polar, each in its smallest cell, at chemical potentials midway between those of the film's equilibria with its two neighbouring solids. In rev-vdW-DF2's tests of this slab with Cl, CO and an adatom, a finer k-mesh than the energies' moved an energy of adsorption by up to 0.008 eV (0.5%), a wider cell (where the site was the same) by 0.005 eV (0.3%), and more held layers by 0.01 eV (0.7%), where the percentages are of those energies' mean size. The clean slab has no moment in rev-vdW-DF2, but r²SCAN+rVV10 has a magnetic state that is 20 meV an atom lower, which isn't used.", "method": "Plane-wave PAW DFT in our DFT code. rev-vdW-DF2 made the structures and vibrations, from starts that learned potentials proposed, and r²SCAN+rVV10, optB88-vdW and RPBE are single points on those structures. optB88-vdW is close kin to rev-vdW-DF2, so their agreement shows little, and RPBE has no dispersion, so it binds large fragments too weakly. A star marks what is adsorbed. Each fragment is alone in its cell on a clean face, where a film that grows is crowded and rough. Energies are electronic, with no zero-point energy unless they say so. The slab is Co64Si64, with its lowest 64 atoms held, in a cell of 1.56 nm² by 25 Å, with a dipole correction. Its k-mesh is 2×2 shifted for structures and 2×2 shifted for energies, which are extrapolated from a Gaussian smearing of 0.2 eV. Each energy had a search for lower electronic states. rev-vdW-DF2's also tested for a magnet, and the other methods have spin only where it found one. Wavenumbers are with the slab held still, so by the reduced mass the stretch of a bond to one of its atoms is too low, by up to about half where that atom is much the lighter. Reactants and products are each at their lowest found, and apart, from runs that aren't among those timed here. Atoms count as bonded within 1.22 times the sum of their covalent radii plus 0.1 Å, and hollows of different stacking aren't told apart.", "search": "The learned potential PET-MAD began 18 scans and 40 guesses with the bonds half made, and refined the lowest, which it also tried at 24 other places. Another learned potential climbed from 32 copies of the lowest tops. DFT tried 2 of the lowest paths, and a lower one may exist. Moves between sites and conformers are taken to be faster than the step. One calculator jumped between all these structures, which is the likely cause of any warning on its trajectory's energy.", "known_errors": ["Against 15 barriers of small molecules on Ru, Rh, Ir and NiAl, derived from measurements (three are those of functionals that match molecular beams, one of them RPBE), the mean absolute error was 0.41 eV (46% of the mean size) in rev-vdW-DF2, 0.50 (55%) in r²SCAN+rVV10, 0.35 (39%) in optB88-vdW and 0.16 (18%) in RPBE. On average rev-vdW-DF2 put the 7 from the gas 0.56 eV (77%) too low, the 5 splittings on the surface 0.29 eV (31%) too low and the 3 recombinations 0.28 eV (22%) too high. In rev-vdW-DF2, 29 differences between them of over 0.2 eV (0.87 on average) were 58% off, and 86% had the right sign. So rev-vdW-DF2 missed our pass mark (0.2 eV and 25%, with differences under 50% off and 85% right in sign). RPBE met it. Trends between faces are barely tested. No measured case had a halogen, a precursor or a large ligand, or was on Mo or a silicide.", "A random 162 steps were searched again on PET-MAD alone, about three times as hard and from another seed. In rev-vdW-DF2 its top was over 0.1 eV lower (about 14% of a typical barrier) in 24, and that much higher in 11. Only 10 of the lower ones were converged saddles that lead to the products, and those were at most 0.5 eV lower.", "As a test of the program alone, VASP made r²SCAN+rVV10 single points on the same structures for 1099 steps of smaller fragments without spin. Its barriers differed from our DFT code's by a mean 0.004 eV (0.6% of their mean size), and by at most 0.03."], "outcome": "The top is a saddle that was converged on DFT's forces, with a negative curvature along its mode. DFT relaxations from its two sides gave the structures before and after it. Those could stop at 0.05 eV/Å, so either may be a shelf and no true minimum.", "top_above_the_reactants_eV": {"rev-vdW-DF2": 0.12, "r²SCAN+rVV10": 0.14, "optB88-vdW": 0.1, "RPBE": 0.2, "range": "0.10 eV, 71% of their mean size (0.04 eV without RPBE)"}, "reaction_energy_eV": {"rev-vdW-DF2": -0.34, "r²SCAN+rVV10": -0.27, "optB88-vdW": -0.36, "RPBE": -0.43, "range": "0.16 eV, 46% of their mean size (0.09 eV without RPBE)", "signs": "agree"}, "rates": {"about": "By transition-state theory, at kT/h over the highest in free energy of the top and the two sides, with no tunnelling, diffusion or count of equivalent paths. Where two fragments meet, a constant is per site, and is to be multiplied by both coverages. The adsorbate's atoms vibrate harmonically on a rigid slab, with imaginary modes and those under 50 cm⁻¹ raised to that, which understates the entropy of what is loosely bound.", "°C": [200, 300, 400], "forward": {"rev-vdW-DF2_zero_point_change_to_the_top_eV": 0.01, "rev-vdW-DF2_prefactor_over_the_top_at_300_°C_per_s": "3.0e+12", "log10_rate_constant_per_s": {"rev-vdW-DF2": [11.1, 11.3, 11.5], "r²SCAN+rVV10": [10.9, 11.2, 11.4], "optB88-vdW": [11.2, 11.5, 11.6], "RPBE": [10.2, 10.6, 10.9], "range": [1.0, 0.9, 0.7], "range_without_RPBE": [0.3, 0.3, 0.2]}}, "backward": {"rev-vdW-DF2_zero_point_change_to_the_top_eV": 0.01, "rev-vdW-DF2_prefactor_over_the_top_at_300_°C_per_s": "9.8e+11", "log10_rate_constant_per_s": {"rev-vdW-DF2": [7.0, 7.9, 8.5], "r²SCAN+rVV10": [7.5, 8.3, 8.8], "optB88-vdW": [6.9, 7.8, 8.4], "RPBE": [5.2, 6.3, 7.2], "range": [2.3, 2.0, 1.6], "range_without_RPBE": [0.6, 0.5, 0.4]}}}, "in_rev-vdW-DF2": {"apart": {"SiClN(C(CH3)(NCH(CH3)2))(CH(CH3)2)*": "N to 1 Si; H to 1 Co; Si to 2 Co and 3 Si; Cl to 1 Co", "iPr-amd*": "N to 1 Co; N to 1 Si", "SiCl*": "Si to 2 Co and 3 Si; Cl to 1 Co"}, "along_the_path": {"before": {"eV_against_the_top_on_the_structures_mesh": -0.06, "parting_N17–Si18_Å": 1.99, "bonded": "N to 1 Co; N to 1 Si; Si to 2 Co and 2 Si"}, "top": {"eV_against_the_top_on_the_structures_mesh": 0.0, "parting_N17–Si18_Å": 2.4, "bonded": "N to 1 Co; N to 1 Si; Si to 2 Co and 2 Si"}, "after": {"eV_against_the_top_on_the_structures_mesh": -0.37, "parting_N17–Si18_Å": 3.61, "bonded": "N to 1 Co; N to 1 Si; Si to 3 Co and 2 Si"}}, "at_the_top": {"bonds_to_the_slab_Å": {"N6–Co(s)": [1.94], "N17–Si(s)": [1.91], "Si18–Co(s)": [2.14, 2.28], "Si18–Si(s)": [2.58, 2.69]}, "own_bonds_Å": {"C1–C5": 1.5, "C5–N6": 1.31, "N6–C7": 1.5, "C7–C9": 1.53, "C7–C13": 1.53, "C5–N17": 1.39, "Si18–Cl19": 2.11, "N17–C20": 1.51, "C20–C22": 1.53, "C20–C26": 1.53}, "bader_charge_e": -0.37, "bader_charges_e": {"C1": 0.03, "C5": 0.96, "N6": -1.09, "C7": 0.3, "C9": 0.02, "C13": 0.02, "N17": -1.35, "Si18": 1.03, "Cl19": -0.73, "C20": 0.29, "C22": 0.02, "C26": 0.02}, "work_function_eV": {"clean": 4.79, "with_it": 3.99}, "d_band_centre_of_the_bonded_atoms_when_clean_eV": -1.15, "largest_move_of_a_slab_atom_Å": 0.21, "wavenumbers_cm-1": "94i 51 66 73 84 92 103 115 124 158 162 173 175 188 205 218 225 244 251 259 295 330 333 384 409 422 430 492 529 560 593 708 767 796 863 894 898 904 930 933 983 1006 1016 1108 1113 1116 1118 1147 1157 1253 1285 1327 1344 1346 1349 1357 1369 1371 1398 1414 1422 1423 1429 1436 1442 1443 1452 1456 1461 1524 2890 2932 2936 2939 2945 2950 2976 2993 2997 2998 3004 3016 3021 3027 3029 3076 3116", "structure_Å": "C1 0.00 0.00 4.21; H2 0.96 0.30 4.63; H3 -0.77 0.66 4.61; H4 -0.21 -1.02 4.55; C5 0.03 0.04 2.71; N6 1.09 -0.28 2.01; C7 2.42 -0.55 2.66; H8 3.06 -0.79 1.80; C9 3.07 0.70 3.27; H10 2.61 1.04 4.21; H11 4.13 0.47 3.48; H12 3.05 1.53 2.55; C13 2.44 -1.79 3.55; H14 2.04 -1.62 4.56; H15 3.49 -2.12 3.66; H16 1.88 -2.61 3.08; N17 -1.10 0.49 2.04; Si18 -0.50 2.69 1.31; Cl19 0.39 3.28 3.12; C20 -2.48 0.40 2.66; H21 -3.13 0.49 1.78; C22 -2.77 -0.97 3.25; H23 -2.37 -1.77 2.61; H24 -2.38 -1.10 4.27; H25 -3.87 -1.11 3.30; C26 -2.89 1.56 3.57; H27 -2.40 1.56 4.56; H28 -3.97 1.49 3.74; H29 -2.69 2.53 3.09; Co(s) 1.09 -0.44 0.07; Si(s) -1.09 0.48 0.13; Co(s) 0.40 2.12 -0.71; Si(s) -0.62 4.47 -0.70; Co(s) -2.12 2.86 -0.07"}}, "notes": ["Whatever has over nine atoms other than H is in a wider cell than the rest. Each energy is taken against its own cell's clean slab."], "run_times": ["a search for a fragment's poses with the learned potential PET-MAD (157 atoms): 2,588 s on 16 vCPUs (Intel Xeon).", "a search for a step's saddles with the learned potential PET-MAD (157 atoms): 3,233 s on 16 vCPUs (AMD EPYC).", "rev-vdW-DF2 search for a saddle and its ends in our DFT code, with the learned potential PET-MAD choosing the steps (157 atoms): 1,108 s on 16 vCPUs (Intel Xeon).", "rev-vdW-DF2 relaxation of a slab in our DFT code (128 atoms): 64 s on 16 vCPUs (AMD EPYC).", "rev-vdW-DF2 single point on a slab in our DFT code, with a search for lower electronic states, 3 runs (128 to 157 atoms): 55 to 2,437 s each on 16 vCPUs (AMD EPYC, Intel Xeon).", "r²SCAN+rVV10 single point on a slab in our DFT code, with a search for lower electronic states, 2 runs (128 to 157 atoms): 196 to 494 s each on 16 vCPUs (AMD EPYC).", "optB88-vdW single point on a slab in our DFT code, with a search for lower electronic states, 2 runs (128 to 157 atoms): 63 to 228 s each on 16 vCPUs (AMD EPYC, Intel Xeon).", "RPBE single point on a slab in our DFT code, with a search for lower electronic states, 2 runs (128 to 157 atoms): 44 to 61 s each on 16 vCPUs (AMD EPYC, Intel Xeon).", "searches for saddles and their ends with a learned potential, and not DFT (157 atoms): 27 s on one shared H100.", "rev-vdW-DF2 force constants of an adsorbate by finite differences in our DFT code, 5 runs (157 atoms): 992 to 3,876 s each on 16 vCPUs (AMD EPYC, Intel Xeon)."]}